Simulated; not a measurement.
{"series": "AlN with 8 X on cation sites and 8 Ti on cation sites, in a cell of 48 formula units, as a film at +1% strain", "what_changes": "the element X", "about": "These values are gathered from the members' own records, and the series may have further members that aren't given here. A pair of members is compared in the methods that have both. The methods disagree on it if two put it in opposite orders, each by more than any stated margin, and it's otherwise too close to tell if one is within that margin. Signs are counted likewise. A percentage is null where the mean size is within the margin. Agreement between methods doesn't show that they're right.", "quantities": [{"quantity": "the wurtzite phase's gap, in eV", "methods_and_checks": ["DFT, from structures that the learned potential PET-MAD proposed. Each semilocal functional has its own relaxations, and any other method is a single point on those of r²SCAN+rVV10. A film is a bulk cell, strained from its own composition's stress-free wurtzite phase. The gap counts a defect's level. The nearest checks against measurements follow. The HSE06 gap, against AlScN, AlBN, AlYN and ZnMgO films: 12% off on 13 values (mark 10%); the changes are 39% off; 7 of 8 go the right way. This missed our marks."], "members": [{"member": "Mg", "r²SCAN+rVV10": 1.82, "r²SCAN": 1.83, "PBEsol": 1.57, "LDA": 1.54, "HSE06": 2.75}, {"member": "Ca", "r²SCAN+rVV10": 1.61, "r²SCAN": 1.62, "PBEsol": 1.36, "LDA": 1.33, "HSE06": 2.49}, {"member": "Zn", "r²SCAN+rVV10": 1.62, "r²SCAN": 1.63, "PBEsol": 1.4, "LDA": 1.36, "HSE06": 2.55}], "agreement": {"margin": 0.03, "all methods": {"on_each_member's_sign": {"agree": 3, "disagree": 0}, "on_each_pair's_order": {"agree": 2, "disagree": 0, "too_close_to_tell": 1}}, "r²SCAN against r²SCAN+rVV10": {"on_each_member's_sign": {"agree": 3, "disagree": 0}, "on_each_pair's_order": {"agree": 2, "disagree": 0, "too_close_to_tell": 1}, "mean_difference": 0.01, "mean_absolute_difference_as_percent_of_the_mean_size": 0.6, "mean_absolute_difference_in_changes_between_members_as_percent_of_their_mean_size": 0.0}, "PBEsol against r²SCAN+rVV10": {"on_each_member's_sign": {"agree": 3, "disagree": 0}, "on_each_pair's_order": {"agree": 2, "disagree": 0, "too_close_to_tell": 1}, "mean_difference": -0.24, "mean_absolute_difference_as_percent_of_the_mean_size": 14.3, "mean_absolute_difference_in_changes_between_members_as_percent_of_their_mean_size": 14.3}, "LDA against r²SCAN+rVV10": {"on_each_member's_sign": {"agree": 3, "disagree": 0}, "on_each_pair's_order": {"agree": 2, "disagree": 0, "too_close_to_tell": 1}, "mean_difference": -0.273, "mean_absolute_difference_as_percent_of_the_mean_size": 16.2, "mean_absolute_difference_in_changes_between_members_as_percent_of_their_mean_size": 9.5}, "HSE06 against r²SCAN+rVV10": {"on_each_member's_sign": {"agree": 3, "disagree": 0}, "on_each_pair's_order": {"agree": 2, "disagree": 0, "too_close_to_tell": 1}, "mean_difference": 0.913, "mean_absolute_difference_as_percent_of_the_mean_size": 54.3, "mean_absolute_difference_in_changes_between_members_as_percent_of_their_mean_size": 23.8}}}, {"quantity": "the barrier to uniform reversal by the layered hexagonal structure, in meV per formula unit", "methods_and_checks": ["DFT, from structures that the learned potential PET-MAD proposed. Each semilocal functional has its own relaxations, and any other method is a single point on those of r²SCAN+rVV10. A film is a bulk cell, strained from its own composition's stress-free wurtzite phase. A barrier is its top over the starting state, so it leaves out the larger climb from any lower structure on the way. Barriers have no measured values. The nearest checks against measurements follow, for r²SCAN+rVV10. The steepest slope of a uniform reversal's energy against its polarisation, in stress-free cells, against alloy films' coercive fields: 4.0 times as large on 9 values (mark 50%). This missed our marks. In clamped AlScN it's 6 times. Films switch by nuclei and moving walls. That slope's relative changes, against those of coercive fields: the changes are 39% off; 12 of 14 go the right way. This met our marks."], "members": [{"member": "Mg", "r²SCAN+rVV10": 185.3, "r²SCAN": 195.1, "PBEsol": 154.9, "LDA": 146.4, "HSE06": 186.9}, {"member": "Ca", "r²SCAN+rVV10": 271.3, "r²SCAN": 281.2, "PBEsol": 228.5, "LDA": 222.6, "HSE06": 274.5}, {"member": "Zn", "r²SCAN+rVV10": 261.0, "r²SCAN": 269.1, "PBEsol": 228.5, "LDA": 228.5, "HSE06": 265.8}], "agreement": {"margin": 2.0, "all methods": {"on_each_member's_sign": {"agree": 3, "disagree": 0}, "on_each_pair's_order": {"agree": 2, "disagree": 1}}, "r²SCAN against r²SCAN+rVV10": {"on_each_member's_sign": {"agree": 3, "disagree": 0}, "on_each_pair's_order": {"agree": 3, "disagree": 0}, "mean_difference": 9.27, "mean_absolute_difference_as_percent_of_the_mean_size": 3.9, "mean_absolute_difference_in_changes_between_members_as_percent_of_their_mean_size": 2.1}, "PBEsol against r²SCAN+rVV10": {"on_each_member's_sign": {"agree": 3, "disagree": 0}, "on_each_pair's_order": {"agree": 2, "disagree": 0, "too_close_to_tell": 1}, "mean_difference": -35.2, "mean_absolute_difference_as_percent_of_the_mean_size": 14.7, "mean_absolute_difference_in_changes_between_members_as_percent_of_their_mean_size": 14.4}, "LDA against r²SCAN+rVV10": {"on_each_member's_sign": {"agree": 3, "disagree": 0}, "on_each_pair's_order": {"agree": 2, "disagree": 1}, "mean_difference": -40.0, "mean_absolute_difference_as_percent_of_the_mean_size": 16.7, "mean_absolute_difference_in_changes_between_members_as_percent_of_their_mean_size": 18.8}, "HSE06 against r²SCAN+rVV10": {"on_each_member's_sign": {"agree": 3, "disagree": 0}, "on_each_pair's_order": {"agree": 3, "disagree": 0}, "mean_difference": 3.2, "mean_absolute_difference_as_percent_of_the_mean_size": 1.3, "mean_absolute_difference_in_changes_between_members_as_percent_of_their_mean_size": 3.7}}}, {"quantity": "the barrier on the lowest free path found, in meV per formula unit", "methods_and_checks": ["DFT, from structures that the learned potential PET-MAD proposed. Each semilocal functional has its own relaxations, and any other method is a single point on those of r²SCAN+rVV10. A film is a bulk cell, strained from its own composition's stress-free wurtzite phase. A barrier is its top over the starting state, so it leaves out the larger climb from any lower structure on the way. On a free path the rows of atoms needn't reverse in step, so its barrier depends on the cell's size. The main method is r²SCAN+rVV10. The other methods have only the saddle that is highest in the main one. Barriers have no measured values. The nearest checks against measurements follow, for r²SCAN+rVV10. The steepest slope of a uniform reversal's energy against its polarisation, in stress-free cells, against alloy films' coercive fields: 4.0 times as large on 9 values (mark 50%). This missed our marks. In clamped AlScN it's 6 times. Films switch by nuclei and moving walls. That slope's relative changes, against those of coercive fields: the changes are 39% off; 12 of 14 go the right way. This met our marks."], "members": [{"member": "Mg", "r²SCAN+rVV10": 65.0, "r²SCAN": 62.4, "PBEsol": 61.9, "LDA": 64.3, "HSE06": 61.5}, {"member": "Ca", "r²SCAN+rVV10": 47.8, "r²SCAN": 46.0, "PBEsol": 45.4, "LDA": 46.6, "HSE06": 44.8}, {"member": "Zn", "r²SCAN+rVV10": 77.1, "r²SCAN": 74.7, "PBEsol": 71.2, "LDA": 73.7, "HSE06": 74.4}], "agreement": {"margin": 2.0, "all methods": {"on_each_member's_sign": {"agree": 3, "disagree": 0}, "on_each_pair's_order": {"agree": 3, "disagree": 0}}, "r²SCAN against r²SCAN+rVV10": {"on_each_member's_sign": {"agree": 3, "disagree": 0}, "on_each_pair's_order": {"agree": 3, "disagree": 0}, "mean_difference": -2.27, "mean_absolute_difference_as_percent_of_the_mean_size": 3.6, "mean_absolute_difference_in_changes_between_members_as_percent_of_their_mean_size": 2.7}, "PBEsol against r²SCAN+rVV10": {"on_each_member's_sign": {"agree": 3, "disagree": 0}, "on_each_pair's_order": {"agree": 3, "disagree": 0}, "mean_difference": -3.8, "mean_absolute_difference_as_percent_of_the_mean_size": 6.0, "mean_absolute_difference_in_changes_between_members_as_percent_of_their_mean_size": 11.9}, "LDA against r²SCAN+rVV10": {"on_each_member's_sign": {"agree": 3, "disagree": 0}, "on_each_pair's_order": {"agree": 3, "disagree": 0}, "mean_difference": -1.77, "mean_absolute_difference_as_percent_of_the_mean_size": 2.8, "mean_absolute_difference_in_changes_between_members_as_percent_of_their_mean_size": 9.2}, "HSE06 against r²SCAN+rVV10": {"on_each_member's_sign": {"agree": 3, "disagree": 0}, "on_each_pair's_order": {"agree": 3, "disagree": 0}, "mean_difference": -3.07, "mean_absolute_difference_as_percent_of_the_mean_size": 4.8, "mean_absolute_difference_in_changes_between_members_as_percent_of_their_mean_size": 2.7}}}, {"quantity": "the polarisation that reverses by the layered hexagonal structure, in μC/cm²", "methods_and_checks": ["DFT, from structures that the learned potential PET-MAD proposed. Each semilocal functional has its own relaxations, and any other method is a single point on those of r²SCAN+rVV10. A film is a bulk cell, strained from its own composition's stress-free wurtzite phase. The nearest checks against measurements follow, for r²SCAN+rVV10. The polarisation, against the remanent one of AlScN, AlBN, AlYN, AlGdN, GaScN and ZnMgO films: 7% off on 15 values (mark 10%); the changes are 37% off; 6 of 6 go the right way. This met our marks."], "members": [{"member": "Mg", "r²SCAN+rVV10": 118.8, "r²SCAN": 119.0, "PBEsol": 117.2, "LDA": 118.3}, {"member": "Ca", "r²SCAN+rVV10": 113.7, "r²SCAN": 113.9, "PBEsol": 112.2, "LDA": 113.2}, {"member": "Zn", "r²SCAN+rVV10": 123.7, "r²SCAN": 123.8, "PBEsol": 122.7, "LDA": 124.2}], "agreement": {"margin": 0.3, "all methods": {"on_each_member's_sign": {"agree": 3, "disagree": 0}, "on_each_pair's_order": {"agree": 3, "disagree": 0}}, "r²SCAN against r²SCAN+rVV10": {"on_each_member's_sign": {"agree": 3, "disagree": 0}, "on_each_pair's_order": {"agree": 3, "disagree": 0}, "mean_difference": 0.167, "mean_absolute_difference_as_percent_of_the_mean_size": 0.1, "mean_absolute_difference_in_changes_between_members_as_percent_of_their_mean_size": 1.0}, "PBEsol against r²SCAN+rVV10": {"on_each_member's_sign": {"agree": 3, "disagree": 0}, "on_each_pair's_order": {"agree": 3, "disagree": 0}, "mean_difference": -1.37, "mean_absolute_difference_as_percent_of_the_mean_size": 1.2, "mean_absolute_difference_in_changes_between_members_as_percent_of_their_mean_size": 6.0}, "LDA against r²SCAN+rVV10": {"on_each_member's_sign": {"agree": 3, "disagree": 0}, "on_each_pair's_order": {"agree": 3, "disagree": 0}, "mean_difference": -0.167, "mean_absolute_difference_as_percent_of_the_mean_size": 0.4, "mean_absolute_difference_in_changes_between_members_as_percent_of_their_mean_size": 10.0}}}]}